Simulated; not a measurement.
{"formula": "La3Au2Al7", "space_group": "R-3m", "property": "orbital make-up of the electronic states", "method": {"name": "r²SCAN, with Löwdin's projections of the states", "program": "our DFT code", "known_error": "In our tests on 61 crystals, our DFT code and VASP agreed within 0.05 eV on a centre and 1 point on a share nine times in ten, but another choice of orbitals often changes a share by 10 to 60% of itself, and typically moves a centre by 0.1 eV, or by 0.3 for an early metal's d and 0.7 for a metal's p."}, "notes": ["Our DFT code projects the states on free atoms' orbitals, made orthogonal by Löwdin's method, and our own script averages over energy, so counts and shares are approximate.", "A shell's centre is the mean energy of the middle 80% of its filled states, over all its element's atoms, and its marks are the means around their 10% and 90% points. Its count includes its share of the bonds, so a formally empty shell has one too.", "Energies are from the Fermi level, and states are counted down to −12 eV, or −17 for La 5d and Al 3p. A shell may have gaps between its marks, so its centre is a mean and needn't be a level. Weight in a distant band can pull a mark far out, and the centre too.", "Densities of states are of both spins, and are converged to about 5%, except beside narrow peaks and in dips. Those at the Fermi level are averaged over about 0.1 eV, so beside a steep edge they take in its tail.", "The rest of the states lies in shells that aren't named, such as most elements' outer s, or in no orbital, as between the atoms. Most metals' empty p shells aren't projected on, so their neighbours' counts and shares take in part of that weight.", "The d shell of La is wide enough to take in part of the neighbours' states, so its weight in the filled states and at the Fermi level can be too high.", "The f shell of La is empty in the free atom, so its count is mixed in from other states, and its weight in the filled states and at the Fermi level depends much on the projection.", "These states are calculated without spin–orbit coupling, which would split Au 5d."], "values": {"filled_shells": {"La 5d": {"electrons_per_atom": 2.3, "centre_eV": -2.12, "lower_mark_eV": -6.1, "upper_mark_eV": -0.3}, "La 4f": {"electrons_per_atom": 0.2, "centre_eV": -1.5, "lower_mark_eV": -4.8, "upper_mark_eV": -0.2}, "Au 5d": {"electrons_per_atom": 9.6, "centre_eV": -5.56, "lower_mark_eV": -6.7, "upper_mark_eV": -4.0}, "Al 3p": {"electrons_per_atom": 2.2, "centre_eV": -3.07, "lower_mark_eV": -7.4, "upper_mark_eV": -0.7}}, "states_at_the_fermi_level_per_eV_per_atom": 0.44, "mean_states_per_eV_per_atom_in_ranges_from_the_fermi_level": {"−1.5 to 0 eV": 0.52, "−0.3 to 0 eV": 0.42, "0 to 0.3 eV": 0.35, "0 to 1.5 eV": 0.49}, "shares_at_the_fermi_level_percent": {"La 5d": 44, "Al 3p": 38, "La 4f": 4, "Au 5d": 3, "the rest": 11}, "states_at_the_fermi_level_per_eV_per_atom_of_its_element": {"La 5d": 0.77, "La 4f": 0.076, "Au 5d": 0.066, "Al 3p": 0.28}}, "structure": {"cell": {"a": 5.708, "c": 26.826}, "sites": [["La", "3a", 0, 0, 0], ["La", "6c", 0, 0, 0.1433], ["Au", "6c", 0, 0, 0.3369], ["Al", "3b", 0, 0, 0.5], ["Al", "18h", 0.1622, 0.8378, 0.2534]], "relaxed_in": "r²SCAN", "starting_structure": "a calculated one from the Alexandria database"}, "ground_state": {"method": "r²SCAN", "program": "our DFT code", "energy_above_hull_meV_per_atom": 47, "magnetic_order": "none"}, "notes_on_the_results": {"notes": ["Within 1.5 eV of the Fermi level the density of states, per eV and atom and averaged over about 0.1 eV, is highest (0.76) at the upper end of that range. Within 1.5 eV of the Fermi level it is lowest (0.24) at +0.60 eV."]}, "run_times": {"this_property": ["Our DFT code, r²SCAN single point with density of states (12 atoms, 7×7×7 k-mesh, 14×14×14 k-mesh for the density of states): 28 s on 16 vCPUs (AMD EPYC)."]}}